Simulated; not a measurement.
{"formula": "BaIr4S8", "space_group": "C2/m", "property": "effective masses", "method": {"name": "r²SCAN without spin–orbit coupling or phonons, as the bare bands' conductivity masses, averaged over each edge's carriers at 300 K", "program": "The DFT code and BoltzTraP2 26.3.1", "known_error": "We have no test on bands as narrow as its holes', whose masses depend strongly on the functional, and whose real carriers often hop as small polarons, while in our tests the electrons' masses of 12 semiconductors were 8% off HSE06's."}, "notes": ["A carrier's mass is the harmonic mean over directions.", "The distance to the next band is the least at one k-point, among the states within 0.1 eV of the edge.", "Spin–orbit coupling on its heavy atoms can change the masses markedly.", "Coordinates of k are in the reciprocal axes of the conventional cell.", "The remaining notes are on the crystal's structure and ground state.", "The gap in r²SCAN is typically 20 to 30% too narrow, by our tests."], "structure": {"cell": {"a": 15.326, "b": 3.638, "c": 11.002, "beta": 128.4}, "sites": [["Ba", "2a", 0, 0, 0], ["Ir", "4i", 0.1324, 0, 0.4658], ["Ir", "4i", 0.3357, 0, 0.1819], ["S", "4i", 0.0477, 0, 0.761], ["S", "4i", 0.2954, 0, 0.9309], ["S", "4i", 0.3341, 0, 0.6493], ["S", "4i", 0.3949, 0, 0.4291]], "relaxed_in": "r²SCAN", "starting_structure": "a calculated one from the Alexandria database"}, "values": {"electron_mass_mₑ": 2.0, "electron_masses_by_direction_mₑ": {"along b": 1.6, "at 15° from c": 2.0, "at 15° from the normal to the bc plane": 3.0}, "electron_density_of_states_mass_mₑ": 2.8, "effective_density_of_conduction_states_at_300_K_per_cm3": 1.2e+20, "conduction_bottom_at": "near k = (0.15, 0, −0.11)", "distance_to_the_next_conduction_band_eV": 0.41, "hole_mass_mₑ": 3.0, "hole_masses_by_direction_mₑ": {"at 7° from c": 2.0, "along b": 3.5, "at 7° from the normal to the bc plane": 4.7}, "hole_density_of_states_mass_mₑ": 3.3, "effective_density_of_valence_states_at_300_K_per_cm3": 1.5e+20, "valence_top_at": "zone-boundary point k = (0, 0, 0.5)", "distance_to_the_next_valence_band_eV": 0.13}, "ground_state": {"method": "r²SCAN", "program": "dft", "energy_above_hull_meV_per_atom": 0, "magnetic_order": "none"}, "run_times": {"this_property": ["r²SCAN single point with band energies, 5 runs (13 atoms, 48 k-points): from 8 s (bands at 69 k-points) to 25 s (bands at 320 k-points) on 16 vCPUs (AMD EPYC), summing to 87 s.", "r²SCAN single point with band energies (13 atoms, 48 k-points, bands at 1 k-point): 9 s on 4 vCPUs (AMD EPYC).", "BoltzTraP2, band interpolation and Boltzmann transport (13 atoms, 6 bands, 574 irreducible k-points): 8 s on 4 vCPUs (AMD EPYC).", "Together these used 24 vCPU-minutes."]}}